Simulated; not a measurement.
{"series": "X–H + H on an anion → bare X + H₂, in a cell of charge +1 (X is the site's own atom), at the dangling bond that H104 leaves in a stack of HfO₂/SiO₂ on Si(001), and in stacks of the same bonding, by the channel's share of Ge", "what_changes": "the channel's share of Ge", "about": "These values are gathered from the members' own records, and the series may have further members that aren't given here. A pair of members is compared in the methods that have both. The methods disagree on it if two put it in opposite orders, each by more than any stated margin, and it's otherwise too close to tell if one is within that margin. Signs are counted likewise. A percentage is null where the mean size is within the margin. Agreement between methods doesn't show that they're right.", "quantities": [{"quantity": "the barrier from the start, in eV", "methods_and_checks": [{"for": ["0%: a dangling bond on Si, backed by three Si, with Si"], "about": "Plane-wave PAW DFT, with waves that fade out about a cutoff of 510 eV and end at 561, the one k-point (¼, ¼, ¼) and 0.01 eV of Gaussian smearing. A learned potential proposed each route, and r²SCAN and HSE06 each relaxed its ends and its elastic band, unless a member's note says otherwise. The other hybrids are single points on HSE06's path, and the other functionals on r²SCAN's. Each member has its own lowest route, so the partner atoms can differ, as well as what the series changes. A route has a start and an end. Each is this route's own local minimum, with the reactants or the products side by side, and their lowest form can lie well under it. A site alone was relaxed once from the clean stack's structure, with no search for lower forms. Against 10 measured activation energies of H₂'s reaction with dangling bonds and of the H's loss, with zero-point terms, HSE06 was 0.35 eV off on average (16% of their size). That missed our marks, but beat predicting no change between like cases. The others' mean misses were: HISS 0.36 eV (17%), r²SCAN 0.39 eV (18%). At the Si and Ge of a channel, its barriers counted from H₂ in the gas were on average 0.33 eV too low (21%), and its energies to free an H atom 0.48 eV too high (18%). Some of the measured barriers count from H₂ dissolved in the oxide, which could move that first error by 0.1 eV (6%) either way. Those are all in Si, SiGe, SiC or SiO₂, and no other material's, passivant's or step's energy was checked. For HfO₂/SiO₂ on Si(001), the HSE06 barrier for holes from Si into amorphous SiO₂, as a mean over its interfaces, is 0.61 eV (14%) under the median of 4 laboratories' measurements. For HfO₂/SiO₂ on Si(001), the HSE06 barrier for holes from amorphous HfO₂ into amorphous SiO₂, as a mean over its interfaces, is 0.54 eV (53%) under the median of 2 laboratories' measurements. For HfO₂/SiO₂ on Si(001), the HSE06 barrier for electrons from the valence edge of Si into amorphous SiO₂, as a mean over its interfaces, is 0.63 eV (15%) under the median of 2 laboratories' measurements. "}, {"for": ["25%: a dangling bond on Si, backed by two Si and one Ge, with Si₀.₇₅Ge₀.₂₅"], "about": "Plane-wave PAW DFT, with waves that fade out about a cutoff of 510 eV and end at 561, the one k-point (¼, ¼, ¼) and 0.01 eV of Gaussian smearing. A learned potential proposed each route, and r²SCAN and HSE06 each relaxed its ends and its elastic band, unless a member's note says otherwise. The other hybrids are single points on HSE06's path, and the other functionals on r²SCAN's. Each member has its own lowest route, so the partner atoms can differ, as well as what the series changes. A route has a start and an end. Each is this route's own local minimum, with the reactants or the products side by side, and their lowest form can lie well under it. A site alone was relaxed once from the clean stack's structure, with no search for lower forms. Against 10 measured activation energies of H₂'s reaction with dangling bonds and of the H's loss, with zero-point terms, HSE06 was 0.35 eV off on average (16% of their size). That missed our marks, but beat predicting no change between like cases. The others' mean misses were: HISS 0.36 eV (17%), r²SCAN 0.39 eV (18%). At the Si and Ge of a channel, its barriers counted from H₂ in the gas were on average 0.33 eV too low (21%), and its energies to free an H atom 0.48 eV too high (18%). Some of the measured barriers count from H₂ dissolved in the oxide, which could move that first error by 0.1 eV (6%) either way. Those are all in Si, SiGe, SiC or SiO₂, and no other material's, passivant's or step's energy was checked. For HfO₂/SiO₂ on Si₀.₇₅Ge₀.₂₅(001), the HSE06 barrier for holes from amorphous HfO₂ into amorphous SiO₂, as a mean over its interfaces, is 0.54 eV (53%) under the median of 2 laboratories' measurements. "}], "members": [{"member": "0%: a dangling bond on Si, backed by three Si, with Si", "note": "In r²SCAN another route's start, with the reactants placed otherwise, lies 0.27 eV under this one's, so the barrier from there is that much higher. In r²SCAN another route's end, with the products placed otherwise, lies 0.19 eV under this one's, so the barrier from there is that much higher.", "HSE06": 1.17, "HISS": 1.32, "r²SCAN": 1.01}, {"member": "25%: a dangling bond on Si, backed by two Si and one Ge, with Si₀.₇₅Ge₀.₂₅", "note": "In r²SCAN another route's start, with the reactants placed otherwise, lies 0.18 eV under this one's, so the barrier from there is that much higher.", "HSE06": 1.15, "HISS": 1.27, "r²SCAN": 1.05}], "agreement": {"margin": 0.05, "all methods": {"on_each_member's_sign": {"agree": 2, "disagree": 0}, "on_each_pair's_order": {"agree": 0, "disagree": 0, "too_close_to_tell": 1}}, "HISS against HSE06": {"on_each_member's_sign": {"agree": 2, "disagree": 0}, "on_each_pair's_order": {"agree": 0, "disagree": 0, "too_close_to_tell": 1}, "mean_difference": 0.135, "mean_absolute_difference_as_percent_of_the_mean_size": 11.6, "mean_absolute_difference_in_changes_between_members_as_percent_of_their_mean_size": null}, "r²SCAN against HSE06": {"on_each_member's_sign": {"agree": 2, "disagree": 0}, "on_each_pair's_order": {"agree": 0, "disagree": 0, "too_close_to_tell": 1}, "mean_difference": -0.13, "mean_absolute_difference_as_percent_of_the_mean_size": 11.2, "mean_absolute_difference_in_changes_between_members_as_percent_of_their_mean_size": null}}}, {"quantity": "the reverse barrier, in eV", "methods_and_checks": [{"for": ["0%: a dangling bond on Si, backed by three Si, with Si"], "about": "Plane-wave PAW DFT, with waves that fade out about a cutoff of 510 eV and end at 561, the one k-point (¼, ¼, ¼) and 0.01 eV of Gaussian smearing. A learned potential proposed each route, and r²SCAN and HSE06 each relaxed its ends and its elastic band, unless a member's note says otherwise. The other hybrids are single points on HSE06's path, and the other functionals on r²SCAN's. Each member has its own lowest route, so the partner atoms can differ, as well as what the series changes. A route has a start and an end. Each is this route's own local minimum, with the reactants or the products side by side, and their lowest form can lie well under it. A site alone was relaxed once from the clean stack's structure, with no search for lower forms. Against 10 measured activation energies of H₂'s reaction with dangling bonds and of the H's loss, with zero-point terms, HSE06 was 0.35 eV off on average (16% of their size). That missed our marks, but beat predicting no change between like cases. The others' mean misses were: HISS 0.36 eV (17%), r²SCAN 0.39 eV (18%). At the Si and Ge of a channel, its barriers counted from H₂ in the gas were on average 0.33 eV too low (21%), and its energies to free an H atom 0.48 eV too high (18%). Some of the measured barriers count from H₂ dissolved in the oxide, which could move that first error by 0.1 eV (6%) either way. Those are all in Si, SiGe, SiC or SiO₂, and no other material's, passivant's or step's energy was checked. For HfO₂/SiO₂ on Si(001), the HSE06 barrier for holes from Si into amorphous SiO₂, as a mean over its interfaces, is 0.61 eV (14%) under the median of 4 laboratories' measurements. For HfO₂/SiO₂ on Si(001), the HSE06 barrier for holes from amorphous HfO₂ into amorphous SiO₂, as a mean over its interfaces, is 0.54 eV (53%) under the median of 2 laboratories' measurements. For HfO₂/SiO₂ on Si(001), the HSE06 barrier for electrons from the valence edge of Si into amorphous SiO₂, as a mean over its interfaces, is 0.63 eV (15%) under the median of 2 laboratories' measurements. "}, {"for": ["25%: a dangling bond on Si, backed by two Si and one Ge, with Si₀.₇₅Ge₀.₂₅"], "about": "Plane-wave PAW DFT, with waves that fade out about a cutoff of 510 eV and end at 561, the one k-point (¼, ¼, ¼) and 0.01 eV of Gaussian smearing. A learned potential proposed each route, and r²SCAN and HSE06 each relaxed its ends and its elastic band, unless a member's note says otherwise. The other hybrids are single points on HSE06's path, and the other functionals on r²SCAN's. Each member has its own lowest route, so the partner atoms can differ, as well as what the series changes. A route has a start and an end. Each is this route's own local minimum, with the reactants or the products side by side, and their lowest form can lie well under it. A site alone was relaxed once from the clean stack's structure, with no search for lower forms. Against 10 measured activation energies of H₂'s reaction with dangling bonds and of the H's loss, with zero-point terms, HSE06 was 0.35 eV off on average (16% of their size). That missed our marks, but beat predicting no change between like cases. The others' mean misses were: HISS 0.36 eV (17%), r²SCAN 0.39 eV (18%). At the Si and Ge of a channel, its barriers counted from H₂ in the gas were on average 0.33 eV too low (21%), and its energies to free an H atom 0.48 eV too high (18%). Some of the measured barriers count from H₂ dissolved in the oxide, which could move that first error by 0.1 eV (6%) either way. Those are all in Si, SiGe, SiC or SiO₂, and no other material's, passivant's or step's energy was checked. For HfO₂/SiO₂ on Si₀.₇₅Ge₀.₂₅(001), the HSE06 barrier for holes from amorphous HfO₂ into amorphous SiO₂, as a mean over its interfaces, is 0.54 eV (53%) under the median of 2 laboratories' measurements. "}], "members": [{"member": "0%: a dangling bond on Si, backed by three Si, with Si", "note": "In r²SCAN another route's start, with the reactants placed otherwise, lies 0.27 eV under this one's, so the barrier from there is that much higher. In r²SCAN another route's end, with the products placed otherwise, lies 0.19 eV under this one's, so the barrier from there is that much higher.", "HSE06": 0.79, "HISS": 0.88, "r²SCAN": 0.84}, {"member": "25%: a dangling bond on Si, backed by two Si and one Ge, with Si₀.₇₅Ge₀.₂₅", "note": "In r²SCAN another route's start, with the reactants placed otherwise, lies 0.18 eV under this one's, so the barrier from there is that much higher.", "HSE06": 0.85, "HISS": 0.88, "r²SCAN": 0.95}], "agreement": {"margin": 0.05, "all methods": {"on_each_member's_sign": {"agree": 2, "disagree": 0}, "on_each_pair's_order": {"agree": 0, "disagree": 0, "too_close_to_tell": 1}}, "HISS against HSE06": {"on_each_member's_sign": {"agree": 2, "disagree": 0}, "on_each_pair's_order": {"agree": 0, "disagree": 0, "too_close_to_tell": 1}, "mean_difference": 0.06, "mean_absolute_difference_as_percent_of_the_mean_size": 7.3, "mean_absolute_difference_in_changes_between_members_as_percent_of_their_mean_size": 100.0}, "r²SCAN against HSE06": {"on_each_member's_sign": {"agree": 2, "disagree": 0}, "on_each_pair's_order": {"agree": 1, "disagree": 0}, "mean_difference": 0.075, "mean_absolute_difference_as_percent_of_the_mean_size": 9.1, "mean_absolute_difference_in_changes_between_members_as_percent_of_their_mean_size": 83.3}}}, {"quantity": "the reaction energy, in eV", "methods_and_checks": [{"for": ["0%: a dangling bond on Si, backed by three Si, with Si"], "about": "Plane-wave PAW DFT, with waves that fade out about a cutoff of 510 eV and end at 561, the one k-point (¼, ¼, ¼) and 0.01 eV of Gaussian smearing. A learned potential proposed each route, and r²SCAN and HSE06 each relaxed its ends and its elastic band, unless a member's note says otherwise. The other hybrids are single points on HSE06's path, and the other functionals on r²SCAN's. Each member has its own lowest route, so the partner atoms can differ, as well as what the series changes. A route has a start and an end. Each is this route's own local minimum, with the reactants or the products side by side, and their lowest form can lie well under it. A site alone was relaxed once from the clean stack's structure, with no search for lower forms. Against 10 measured activation energies of H₂'s reaction with dangling bonds and of the H's loss, with zero-point terms, HSE06 was 0.35 eV off on average (16% of their size). That missed our marks, but beat predicting no change between like cases. The others' mean misses were: HISS 0.36 eV (17%), r²SCAN 0.39 eV (18%). At the Si and Ge of a channel, its barriers counted from H₂ in the gas were on average 0.33 eV too low (21%), and its energies to free an H atom 0.48 eV too high (18%). Some of the measured barriers count from H₂ dissolved in the oxide, which could move that first error by 0.1 eV (6%) either way. Those are all in Si, SiGe, SiC or SiO₂, and no other material's, passivant's or step's energy was checked. For HfO₂/SiO₂ on Si(001), the HSE06 barrier for holes from Si into amorphous SiO₂, as a mean over its interfaces, is 0.61 eV (14%) under the median of 4 laboratories' measurements. For HfO₂/SiO₂ on Si(001), the HSE06 barrier for holes from amorphous HfO₂ into amorphous SiO₂, as a mean over its interfaces, is 0.54 eV (53%) under the median of 2 laboratories' measurements. For HfO₂/SiO₂ on Si(001), the HSE06 barrier for electrons from the valence edge of Si into amorphous SiO₂, as a mean over its interfaces, is 0.63 eV (15%) under the median of 2 laboratories' measurements. "}, {"for": ["25%: a dangling bond on Si, backed by two Si and one Ge, with Si₀.₇₅Ge₀.₂₅"], "about": "Plane-wave PAW DFT, with waves that fade out about a cutoff of 510 eV and end at 561, the one k-point (¼, ¼, ¼) and 0.01 eV of Gaussian smearing. A learned potential proposed each route, and r²SCAN and HSE06 each relaxed its ends and its elastic band, unless a member's note says otherwise. The other hybrids are single points on HSE06's path, and the other functionals on r²SCAN's. Each member has its own lowest route, so the partner atoms can differ, as well as what the series changes. A route has a start and an end. Each is this route's own local minimum, with the reactants or the products side by side, and their lowest form can lie well under it. A site alone was relaxed once from the clean stack's structure, with no search for lower forms. Against 10 measured activation energies of H₂'s reaction with dangling bonds and of the H's loss, with zero-point terms, HSE06 was 0.35 eV off on average (16% of their size). That missed our marks, but beat predicting no change between like cases. The others' mean misses were: HISS 0.36 eV (17%), r²SCAN 0.39 eV (18%). At the Si and Ge of a channel, its barriers counted from H₂ in the gas were on average 0.33 eV too low (21%), and its energies to free an H atom 0.48 eV too high (18%). Some of the measured barriers count from H₂ dissolved in the oxide, which could move that first error by 0.1 eV (6%) either way. Those are all in Si, SiGe, SiC or SiO₂, and no other material's, passivant's or step's energy was checked. For HfO₂/SiO₂ on Si₀.₇₅Ge₀.₂₅(001), the HSE06 barrier for holes from amorphous HfO₂ into amorphous SiO₂, as a mean over its interfaces, is 0.54 eV (53%) under the median of 2 laboratories' measurements. "}], "members": [{"member": "0%: a dangling bond on Si, backed by three Si, with Si", "note": "In r²SCAN another route's start, with the reactants placed otherwise, lies 0.27 eV under this one's, so the barrier from there is that much higher. In r²SCAN another route's end, with the products placed otherwise, lies 0.19 eV under this one's, so the barrier from there is that much higher.", "HSE06": 0.37, "HISS": 0.44, "r²SCAN": 0.17}, {"member": "25%: a dangling bond on Si, backed by two Si and one Ge, with Si₀.₇₅Ge₀.₂₅", "note": "In r²SCAN another route's start, with the reactants placed otherwise, lies 0.18 eV under this one's, so the barrier from there is that much higher.", "HSE06": 0.3, "HISS": 0.4, "r²SCAN": 0.1}], "agreement": {"margin": 0.05, "all methods": {"on_each_member's_sign": {"agree": 2, "disagree": 0}, "on_each_pair's_order": {"agree": 0, "disagree": 0, "too_close_to_tell": 1}}, "HISS against HSE06": {"on_each_member's_sign": {"agree": 2, "disagree": 0}, "on_each_pair's_order": {"agree": 0, "disagree": 0, "too_close_to_tell": 1}, "mean_difference": 0.085, "mean_absolute_difference_as_percent_of_the_mean_size": 25.4, "mean_absolute_difference_in_changes_between_members_as_percent_of_their_mean_size": 42.9}, "r²SCAN against HSE06": {"on_each_member's_sign": {"agree": 2, "disagree": 0}, "on_each_pair's_order": {"agree": 1, "disagree": 0}, "mean_difference": -0.2, "mean_absolute_difference_as_percent_of_the_mean_size": 59.7, "mean_absolute_difference_in_changes_between_members_as_percent_of_their_mean_size": 0.0}}}]}